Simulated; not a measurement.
{"step": "(CH3)3CNH2* → CH3C(CH2)(CH3)NH2* + H*", "covered_by": "I*, 6 in the cell, or 5.3 a nm²", "face": "Mo(110)", "about": "Part of a network of reactions for the thermal atomic layer deposition of Mo on itself. The slab was cut from the crystal at rev-vdW-DF2's lattice (a = 3.149 Å), and is 6.7 Å thick, with its lowest 50% of atoms held. In rev-vdW-DF2's tests of this slab with Cl, CO and an adatom, a finer k-mesh than the energies' moved an energy of adsorption by up to 0.03 eV (1.5%), a wider cell (where the site was the same) by 0.02 eV (0.8%), and more held layers by 0.02 eV (0.9%), where the percentages are of those energies' mean size. ", "method": "Plane-wave PAW DFT in our DFT code. rev-vdW-DF2 made the structures and vibrations, from starts that learned potentials proposed, and r²SCAN+rVV10, optB88-vdW and RPBE are single points on those structures. optB88-vdW is close kin to rev-vdW-DF2, so their agreement shows little. RPBE has no dispersion, so it binds large fragments too weakly, to the slab and to each other. A star marks what is adsorbed. Energies are electronic, with no zero-point energy unless they say so. PET-MAD ran with D3 dispersion. The slab is Mo64, with its lowest 32 atoms held, in a cell of 1.12 nm² by 25 Å, with a dipole correction. Its k-mesh is 2×2 shifted for structures and 3×3 for energies, which are extrapolated from a Gaussian smearing of 0.2 eV. Each energy had a search for lower electronic states. rev-vdW-DF2's also tested for a magnet, and the other methods have spin only where it found one. In a bond or a structure the slab's atoms are marked (s) and the layer's (l), and z is from the slab's highest atom under the layer alone. Atoms count as bonded within 1.22 times the sum of their covalent radii plus 0.1 Å, and hollows of different stacking aren't told apart. Wavenumbers are with the slab held still, so by the reduced mass the stretch of a bond to one of its atoms is too low, by up to about half where that atom is much the lighter. The layer is held still too, so the stretch of a heavy atom's bond to one of its light atoms can be several times too low. The layer's copies are spectators, and whatever the equation names is added to them. Every structure has that same count, which stay whole on the slab but are arranged anew, and its energy is taken against the layer alone, as its own search arranged it, which needn't be the lowest way. What is added can squeeze the spectators into the rest of a small cell, which can cost more than on a wide face at this coverage. Only a metal atom that is added, bare or in a complex, may bond to spectators, and not if one of its ligands is their like. Any other bond to one counts as another species, and so as another step. Whether such a layer would form, or last at a process's temperature, isn't tested here. Each reactant and product is at its lowest found, in a cell of its own with the whole layer.", "the_layer_alone_in_rev-vdW-DF2": {"copies_by_their_bonds": {"I to 3 Mo": 6}}, "search": "The learned potential PET-MAD began 18 scans and 40 guesses with the bonds half made, tried tops in 64 further arrangements of the spectators, and refined the lowest. DFT tried 3 of its lowest paths, and a lower one may exist. Moves between sites, of the spectators too, are taken to be faster than the step.", "known_errors": ["Against 15 barriers of small molecules on Ru, Rh, Ir and NiAl, derived from measurements (three are those of functionals that match molecular beams, one of them RPBE), the mean absolute error was 0.41 eV (46% of the mean size) in rev-vdW-DF2, 0.50 (55%) in r²SCAN+rVV10, 0.35 (39%) in optB88-vdW and 0.16 (18%) in RPBE. On average rev-vdW-DF2 put the 7 from the gas 0.56 eV (77%) too low, the 5 splittings on the surface 0.29 eV (31%) too low and the 3 recombinations 0.28 eV (22%) too high. In rev-vdW-DF2, 29 differences between them of over 0.2 eV (0.87 on average) were 58% off, and 86% had the right sign. So rev-vdW-DF2 missed our pass mark (0.2 eV and 25%, with differences under 50% off and 85% right in sign). RPBE met it. Trends between faces are barely tested. No measured case had a halogen, a precursor or a large ligand, or was on Mo or a silicide.", "That check is of clean faces. Among spectators only two values were checked, water's binding among O on Ru and CO's barrier to burning among O on Rh (with 0.44 of a layer, against the measured 0.5), and the mean absolute error was 0.18 eV (20% of the mean size) in rev-vdW-DF2, 0.33 (37%) in r²SCAN+rVV10, 0.18 (21%) in optB88-vdW and 0.27 (30%) in RPBE. These are too few for a pass.", "A lower arrangement may exist. A fragment that is no step's reactant has seldom had such a start.", "Of 161 random states and tops on covered faces, a search twice as long from another seed found one lower by over 0.1 eV for 29 (18%), by 1.12 eV at most, and only a higher one for 25. It found one for 1 of the 2 that had none.", "In 14 random cases with no spin in the narrower cells, VASP's r²SCAN+rVV10 gave the saddles' heights over their two ends within 0.008 eV of this program's on average (1.0% of their mean size), and 0.04 eV at worst."], "outcome": "The top is a saddle that was converged on DFT's forces, with a negative curvature along its mode. DFT relaxations from its two sides gave the structures before and after it. Those could stop at 0.05 eV/Å, so either may be a shelf and no true minimum.", "top_above_the_reactants_eV": {"covered": {"rev-vdW-DF2": 0.93, "r²SCAN+rVV10": 0.96, "optB88-vdW": 1.06, "RPBE": 1.36, "range": "0.43 eV, 40% of their mean size (0.13 eV without RPBE)"}, "clean": {"rev-vdW-DF2": 0.64, "r²SCAN+rVV10": 0.66, "optB88-vdW": 0.72, "RPBE": 0.87}}, "top_above_the_free_molecule_eV": {"covered": {"rev-vdW-DF2": 0.21, "r²SCAN+rVV10": 0.06, "optB88-vdW": 0.27, "RPBE": 2.02, "range": "1.96 eV, 306% of their mean size (0.21 eV without RPBE)", "signs": "agree"}, "clean": {"rev-vdW-DF2": -0.7, "r²SCAN+rVV10": -0.83, "optB88-vdW": -0.68, "RPBE": 0.5}}, "rise_of_the_top_from_the_clean_face_eV": {"rev-vdW-DF2": 0.91, "r²SCAN+rVV10": 0.9, "optB88-vdW": 0.95, "RPBE": 1.51, "range": "0.61 eV, 57% of their mean size (0.05 eV without RPBE)", "signs": "agree"}, "rates": {"about": "By transition-state theory, at kT/h over the highest in free energy of the top and the two sides, with no tunnelling, diffusion or count of equivalent paths. Where two fragments meet, a constant is per site, and is to be multiplied by both coverages. The adsorbate's atoms vibrate harmonically on a rigid slab, with imaginary modes and those under 50 cm⁻¹ raised to that, which understates the entropy of what is loosely bound. They leave out the layer's own vibrations and the entropy of its arrangements. The products apart have no energy here, so no rise to them is counted.", "°C": [200, 300, 400], "forward": {"rev-vdW-DF2_zero_point_change_to_the_top_eV": -0.18, "rev-vdW-DF2_prefactor_over_the_top_at_300_°C_per_s": "1.3e+12", "log10_rate_constant_per_s": {"rev-vdW-DF2": [4.1, 5.5, 6.6], "r²SCAN+rVV10": [3.8, 5.3, 6.3], "optB88-vdW": [2.7, 4.4, 5.5], "RPBE": [-0.5, 1.7, 3.3], "range": [4.6, 3.8, 3.3], "range_without_RPBE": [1.4, 1.1, 1.1]}}, "from_the_gas": {"about": "Of an ideal gas that is trapped at every collision, and then either leaves or takes this step, on 15 sites a nm². It assumes a free way to where the path begins, which may be a ready hole in the layer, so the real chance may be orders of magnitude lower.", "collisions_per_site_and_s_at_10_Pa": [9400.0, 8600.0, 7900.0], "log10_chance_per_collision_if_the_way_in_is_free": {"rev-vdW-DF2": [-7.0, -6.6, -6.4], "r²SCAN+rVV10": [-5.4, -5.4, -5.3], "optB88-vdW": [-7.6, -7.1, -6.8], "RPBE": [-26.2, -22.5, -19.9], "range": [20.8, 17.1, 14.6], "range_without_RPBE": [2.2, 1.7, 1.5]}}}, "in_rev-vdW-DF2": {"apart": {"(CH3)3CNH2*": "N to 1 Mo", "H*": "H to 3 Mo"}, "along_the_path": {"before": {"eV_against_the_top_on_the_structures_mesh": -0.72, "parting_C6–H8_Å": 1.11, "bonded": "N to 1 Mo"}, "top": {"eV_against_the_top_on_the_structures_mesh": 0.0, "parting_C6–H8_Å": 1.6, "bonded": "C to 1 Mo; H to 2 Mo; N to 1 Mo"}, "after": {"eV_against_the_top_on_the_structures_mesh": -0.34, "parting_C6–H8_Å": 2.29, "bonded": "C to 1 Mo; H to 3 Mo; N to 1 Mo"}}, "at_the_top": {"bonds_to_the_slab_Å": {"C6–Mo(s)": [2.37], "H8–Mo(s)": [1.84, 2.1], "N14–Mo(s)": [2.3]}, "own_bonds_Å": {"C1–C5": 1.53, "C5–C6": 1.53, "C5–C10": 1.53, "C5–N14": 1.52}, "bader_charge_e": -0.4, "bader_charges_e": {"C1": 0.01, "C5": 0.31, "C6": -0.25, "C10": 0.01, "N14": -1.03}, "work_function_eV": {"the_layer_alone": 4.17, "with_it": 3.77}, "wavenumbers_cm-1": "948i 89 121 138 144 199 224 289 342 353 354 401 473 498 532 599 660 747 874 910 933 978 1000 1027 1053 1101 1158 1210 1292 1345 1360 1374 1427 1431 1444 1455 1537 1555 2902 2929 2936 2998 3005 3016 3019 3038 3303 3363", "to_the_nearest_spectators_Å": ["H15–I(l) 2.67", "H9–I(l) 2.76", "H11–I(l) 2.88"], "structure_Å": "C1 0.00 0.00 4.27; H2 -0.83 -0.22 4.95; H3 0.93 0.06 4.87; H4 -0.20 0.98 3.82; C5 0.10 -1.10 3.20; C6 -1.18 -1.11 2.35; H7 -1.65 -0.11 2.35; H8 -0.51 -1.98 1.19; H9 -1.90 -1.83 2.76; C10 0.33 -2.43 3.90; H11 0.48 -3.24 3.17; H12 -0.54 -2.69 4.53; H13 1.22 -2.38 4.55; N14 1.30 -0.83 2.32; H15 1.60 0.15 2.45; H16 2.10 -1.40 2.63; Mo(s) -1.50 -0.97 0.01; Mo(s) -0.57 -3.62 -0.13; Mo(s) 1.26 -1.01 0.03; I(l) 1.48 2.80 2.22; I(l) -4.52 -2.56 2.30; I(l) -1.61 -4.94 2.17"}}, "notes": ["In RPBE the reactant lies above the free molecule at this structure, so barriers and rates from that state mean little there."], "doubts": ["The barrier to getting through the layer from the gas has no estimate here, and may be what limits this step."], "run_times": ["a search for a fragment's layers with the learned potential PET-MAD (74 atoms): 528 s on 16 vCPUs (AMD EPYC).", "anneals by molecular dynamics, and relaxations with a learned potential, and not DFT (70 atoms): 91 s on one shared H100.", "relaxations with a learned potential, and not DFT (70 atoms): 1 s on one shared H100.", "rev-vdW-DF2 relaxation of a slab in our DFT code, 4 runs (70 atoms): 46 to 75 s each on 16 vCPUs (AMD EPYC).", "rev-vdW-DF2 single point on a slab in our DFT code, with a search for lower electronic states, 4 runs (70 to 86 atoms): 30 to 341 s each on 16 vCPUs (AMD EPYC).", "a search for a fragment's poses with the learned potential PET-MAD (80 atoms): 191 s on 16 vCPUs (AMD EPYC).", "a search for a step's saddles with the learned potential PET-MAD, 2 runs (80 to 86 atoms): 791 to 1,549 s each on 16 vCPUs (AMD EPYC, Intel Xeon).", "a search for a fragment's poses among spectators with the learned potential PET-MAD (86 atoms): 316 s on 16 vCPUs (AMD EPYC).", "rev-vdW-DF2 search for a saddle and its ends in our DFT code, with the learned potential PET-MAD choosing the steps (86 atoms): 2,051 s on 16 vCPUs (Intel Xeon).", "r²SCAN+rVV10 single point on a slab in our DFT code, with a search for lower electronic states, 2 runs (70 to 86 atoms): 316 to 605 s each on 16 vCPUs (AMD EPYC, Intel Xeon).", "optB88-vdW single point on a slab in our DFT code, with a search for lower electronic states, 2 runs (70 to 86 atoms): 138 to 159 s each on 16 vCPUs (Intel Xeon).", "RPBE single point on a slab in our DFT code, with a search for lower electronic states, 2 runs (70 to 86 atoms): 53 to 58 s each on 16 vCPUs (AMD EPYC).", "rev-vdW-DF2 force constants of an adsorbate by finite differences in our DFT code, 3 runs (86 atoms): 490 to 1,674 s each on 16 vCPUs (AMD EPYC, Intel Xeon)."]}